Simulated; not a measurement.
{"formula": "CuNb13O33", "space_group": "C2/m", "property": "point defect", "of": {"defect": "interstitial H"}, "method": {"name": "HSE06 supercell at one k-point, with the atoms held where r²SCAN left them after a search in PBEsol, and corrected for its size", "program": "VASP 6.6.1, with our DFT code for the band gap and the permittivities, and pydefect 0.10.1 for the correction", "known_error": "Hydrogen's levels were 0.09 eV from measured ones on average in eight semiconductors."}, "notes": ["Only its likeliest places were calculated, so a lower one may have been missed. Only the nearest neighbours are listed, so longer bonds may be left out.", "A shallow level's depth isn't the hybrid's own, since the model takes its mass and permittivity from the study in r²SCAN.", "The remaining notes are on the crystal's structure and ground state.", "r²SCAN binds monovalent Cu in oxides too weakly against divalent Cu and the metal, by about 0.1 eV for each Cu atom in our test against measurement. So it makes Cu₂O unstable against CuO and Cu, though the real one is stable.", "r²SCAN puts Cu's and Ag's filled d levels too high, so such a compound's gap is typically 0.8 to 1.5 eV too narrow, and can close."], "caution": "Some of these results are doubtful; see the notes after them.", "values": {"host_band_gap_eV": 1.97, "stable_charges": [1, 0], "transition_levels": [{"charges": "+1/0", "above_valence_band_eV": 1.97, "below_conduction_band_eV": 0.0, "kind": "shallow donor"}]}, "structure": {"cell": {"a": 22.619, "b": 3.811, "c": 15.502, "beta": 91.55}, "sites": [["Cu", "2a", 0, 0, 0], ["Nb", "2c", 0, 0, 0.5], ["Nb", "4i", 0.0694, 0, 0.7285], ["Nb", "4i", 0.088, 0, 0.1805], ["Nb", "4i", 0.1389, 0, 0.9665], ["Nb", "4i", 0.156, 0, 0.4082], ["Nb", "4i", 0.2242, 0, 0.6384], ["Nb", "4i", 0.2927, 0, 0.8726], ["O", "2d", 0, 0.5, 0.5], ["O", "4i", 0.0125, 0, 0.2116], ["O", "4i", 0.0345, 0, 0.6198], ["O", "4i", 0.0731, 0, 0.0486], ["O", "4i", 0.0825, 0, 0.4531], ["O", "4i", 0.102, 0, 0.8649], ["O", "4i", 0.129, 0, 0.2896], ["O", "4i", 0.1526, 0, 0.6931], ["O", "4i", 0.1821, 0, 0.113], ["O", "4i", 0.1959, 0, 0.5267], ["O", "4i", 0.2235, 0, 0.9307], ["O", "4i", 0.2512, 0, 0.3624], ["O", "4i", 0.2664, 0, 0.7637], ["O", "4i", 0.3201, 0, 0.5989], ["O", "4i", 0.3456, 0, 0.0028], ["O", "4i", 0.3884, 0, 0.8336], ["O", "4i", 0.4294, 0, 0.2536]], "relaxed_in": "r²SCAN", "starting_structure": "a measured one from the Crystallography Open Database"}, "ground_state": {"method": "r²SCAN", "program": "our DFT code", "energy_above_hull_meV_per_atom": 3, "magnetic_order": "none"}, "notes_on_the_results": {"notes": ["By its imaginary polar vibration the perfect crystal would distort at 0 K, and these numbers are for the undistorted form.", "Charges from +1 to −1 were calculated, in a supercell of 141 atoms whose images lie 11.4 Å apart. There, at one mean-value k-point, away from Γ, VASP relaxed twelve defect structures with PBEsol, and then, with r²SCAN, the best at each charge that the defect held. A relaxation stops, often at its first step in the second functional, once it is predicted to gain under 4 meV more in the first or 8 meV in the second, and that gain is counted. One that runs out of steps may have up to 50 meV left. The size correction (after Kumagai and Oba) uses a static permittivity taken as 42 to over 200 by axis. In our DFT code's perturbation theory with r²SCAN a polar vibration is imaginary, at 131i cm⁻¹, so the crystal has no static permittivity of its own, and that vibration is taken as real and very soft.", "VASP then ran HSE06 on four of the defect's structures and on the perfect cell, with the atoms held. Those are the states that were stable in r²SCAN or might become so, and the hybrid hasn't tested any other charge. The valence-band top is the perfect cell's highest level, moved by r²SCAN's step from its k-point to the true top, and the gap of 2.0 eV is HSE06's by our DFT code.", "As the Fermi level rises through the gap, the defect's charge goes from +1 to 0. (+1/0) is shallow: no deeper state of its electron was found, and a hydrogen-like model with a calculated band mass of 0.83 free-electron masses binds it by under 0.01 eV. No negative state was found to be stable in the gap (though the crossing (+1/−1) lies only 0.33 eV inside the conduction band).", "Counting from the valence-band top, the study from r²SCAN's energies, in the same gap, has (+1/0) shallow, under 0.01 eV from the conduction-band bottom by a hydrogen-like model.", "At a charge of +1, it has 1 O at 1.02 Å.", "These further numbers aren't settled. Another state at a charge of 0 isn't counted, since some of the charge is in a band. If it is counted, then by HSE06's own states, at +1, 0 and −1, (+1/0) lies 0.02 eV below the conduction-band bottom. The energy of so spread an electron depends on the cell. At its one k-point, the perfect crystal's lowest empty level lies 0.04 eV above the conduction-band bottom, and the electron gains up to 0.07 eV by exchange with itself."]}, "run_times": {"this_property": ["Our DFT code, r²SCAN single point (47 atoms, 20 k-points): 11 s on 16 vCPUs (AMD EPYC).", "Our DFT code, HSE06 single point with band energies (47 atoms, 20 k-points, bands at 3 k-points): 8.5 min on 32 vCPUs (Intel Xeon).", "Our DFT code, r²SCAN single point with band energies (47 atoms, 40 k-points, bands at 4 k-points): 11 s on 16 vCPUs (AMD EPYC).", "Our DFT code, r²SCAN DFPT Γ-point phonons, permittivity and Born charges with their ground state (47 atoms, 40 k-points, further k-points of its own for the field's response): 9.4 min on 16 vCPUs (AMD EPYC).", "pydefect, finite-size charge corrections, 17 runs: 2 to 5 s each on 4 vCPUs, summing to 48 s.", "Its runs, timed or not, include those on the perfect crystal, and the semilocal search for the defect's structures."]}}